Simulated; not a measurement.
{"formula": "LiNbIrAl", "space_group": "F-43m", "property": "spin–orbit splittings at the band edges", "method": {"name": "r²SCAN with spin–orbit coupling", "program": "dft", "known_error": "In our tests on 11 semiconductors with no atom heavier than tellurium, r²SCAN's split-off energies were typically 5% under the measured ones (in Carrier and Wei, arXiv:cond-mat/0403409), while its gaps are usually too narrow, and its spin splittings have had only one test against measurement (Sakano et al., arXiv:1205.3005)."}, "notes": ["The bands, and so the gap, were made self-consistent with spin–orbit coupling, with no atom moved.", "The remaining notes are on the crystal's structure and ground state.", "In an intermetallic compound, boride, carbide or silicide of a transition metal, the gap in r²SCAN can be too wide as well as too narrow."], "structure": {"cell": {"a": 6.139}, "sites": [["Li", "4a", 0, 0, 0], ["Nb", "4c", 0.25, 0.25, 0.25], ["Ir", "4b", 0.5, 0.5, 0.5], ["Al", "4d", 0.75, 0.75, 0.75]], "relaxed_in": "r²SCAN", "starting_structure": "a calculated one from the Open Quantum Materials Database"}, "values": {"r²SCAN_gap_without_the_coupling_eV": 0.28, "r²SCAN_gap_with_the_coupling_eV": 0.26, "valence_top_at": "W", "conduction_bottom_at": "X", "valence_spin_splitting_meV": 66, "conduction_spin_splitting_meV": 0, "conduction_spin_splitting_coefficient_α_eV_Å": "under 0.05"}, "ground_state": {"method": "r²SCAN", "program": "dft", "energy_above_hull_meV_per_atom": 0, "magnetic_order": "none"}, "notes_on_the_results": {"notes": ["Without the coupling, neither edge is a threefold level that lies clear of the other bands, so no split-off energy is given.", "Spins at the valence edge: the band's two branches lie 66 meV apart. The edge is a valley away from the k-points at which time reversal makes them meet, so it has no linear coefficient. Of such points the band comes nearest to the edge at L, 343 meV lower, near which its branches part by 2αk, with α of 0.12 eV Å along [1 1 1] and next to nothing across it.", "Spins at the conduction edge: the band's two branches lie within 1 meV of each other. Near X they have no splitting that is linear in k, or one with a coefficient under 0.05 eV Å. The fit gives about 0.020, which is too small to be resolved here."]}, "run_times": {"this_property": ["r²SCAN+SOC single point with band energies (4 atoms, 6×6×6 k-mesh, with a search for the band edges over many further k-points): 7 s on 4 vCPUs (AMD EPYC)."]}}